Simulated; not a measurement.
{"property": "adsorption energy", "adsorbate": "Te(SiMe3)2", "adsorbate_name": "bis(trimethylsilyl)tellurium", "adsorbate_formula": "C6H18Si2Te", "surface": "α-cristobalite SiO₂(101) with 4.9 single silanols per nm²", "series": ["Adsorption of compounds of Te on α-cristobalite SiO₂(101) with 4.9 single silanols per nm², changing the ligands", "Adsorption of Te(SiMe3)2 on the metals, nitrides and oxides that meet in selective deposition, changing the surface"], "definition": "The energy of the slab with one adsorbate, less those of the relaxed clean slab and the free adsorbate, so that a negative one means binding. It has no zero-point, thermal or spin–orbit term.", "method": "Plane-wave PAW DFT, with a dipole correction and Gaussian smearing of 0.01 eV, extrapolated to none. r²SCAN+rVV10 relaxed the slabs at a cutoff of 570 eV with the Γ point. rev-vdW-DF2, RPBE-D3, HSE06-D3 and ωB97M-V are self-consistent single points on those structures, at 510 eV (570 for ωB97M-V). D3 is the dftd3 library's, with zero damping for RPBE and Becke–Johnson damping for HSE06. The free adsorbate is in a box, at Γ, relaxed from a conformer that the learned potential OrbMol chose. The DFT code's cutoffs are the middle of a smooth edge, and its single points have its search for lower electronic states. The slab's runs have no spin, and that with the adsorbate was tested for a magnetic state.", "slab": "The slab was cut from the bulk crystal, with two sheets of tetrahedra. Its lowest layers are held at the bulk's places, and their cut bonds are capped with H. Its top was annealed with the learned potential PET-MAD-S 1.6, and r²SCAN+rVV10 then chose among several forms. Its cell has 64 O, 32 Si and 16 H, and one adsorbate on one side, which is 0.61 per nm².", "search": "The learned potential PET-MAD with D3 and another learned potential proposed poses from 240 starts and 48 further moves. DFT took a few steps in 10 trials, and went on to relax 4. The search was for the whole molecule, and didn't look for its reactions, whose products may lie much lower. Starts were put in contact, so a barrier may lie between the gas and a structure here.", "known_errors": "Against 14 measured energies of small molecules on hydroxylated silica, r²SCAN+rVV10 failed our check. It missed them by 0.51 eV on average (95% of their mean), mostly binding too strongly, and changes between like cases by 0.30 eV (326%). The other methods' errors in the energies were 83% in rev-vdW-DF2, 78% in RPBE-D3, 101% in HSE06-D3 and 93% in ωB97M-V. All but one of those cases set a powder against the best site of a small patch of glass, which has deep hollows and strained Si. They leave out additions across a Si–O bond, by a rule made after the first results. On quartz, the one crystal, r²SCAN+rVV10's error was 5%. None of those adsorbates had Si or Te. In 76 adsorptions of molecules on silicon and, less often, its oxide and nitride, mostly weak ones, the mean differences from our values corrected to CCSD(T) were 8% (0.05 eV) for r²SCAN+rVV10, 10% for rev-vdW-DF2, 12% for ωB97M-V, 15% for RPBE-D3 and 17% for HSE06-D3. In 70 random cases, two searches that were at least as thorough as this one differed by over 0.05 eV in five (by up to 1.2 eV, or about 50%), and in a sixth only one of them found a minimum with the molecule whole. So a lower structure is missed in a few per cent or more. In 25 cases, 1.3 to 2 times the area moved the energy by 0.02 eV on average (1%), and 0.19 at most. In 27 cases on nine crystalline faces, a slab half as thick again moved it by 0.01 eV on average (1%) and 0.08 at most, but on rutile TiO₂(110) the thickness moved it by up to 0.3 eV (12%).", "adsorption_energy_eV": {"r²SCAN+rVV10": -0.86, "rev-vdW-DF2": -0.77, "RPBE-D3": -0.83, "HSE06-D3": -1.05, "ωB97M-V": -0.91}, "agreement": "The 5 functionals agree on the sign. They span 0.28 eV, or 33% of r²SCAN+rVV10's value.", "log10_of_the_desorption_rate_per_s": {"about": "Only an estimate, which takes the binding energy for the barrier. Its prefactor of 1e16 per second is assumed, and could be off by two or three powers of ten. Each 0.1 eV of error in the energy is about another, and r²SCAN+rVV10 mostly binds too strongly, so the true rate is probably higher, and may lie outside the range. A reaction may come first.", "150 °C": {"r²SCAN+rVV10": 6, "range_over_the_functionals": [3, 7]}, "300 °C": {"r²SCAN+rVV10": 8, "range_over_the_functionals": [7, 9]}}, "in_r²SCAN+rVV10": {"geometry": {"about": "A bond here is a distance within 0.4 Å of the sum of two covalent radii, or 0.3 Å with H.", "binding": "No atom of it is within bonding distance of the surface, and it has no ordinary hydrogen bond.", "pair_that_comes_nearest_to_a_bond_ang": {"adsorbate Te to surface H": 2.65}, "height_of_its_lowest_Te_over_the_outermost_O_ang": 1.34, "its_most_changed_bonds_free_and_adsorbed_ang": {"Si–Te": [[2.519, 2.538], [2.518, 2.534]]}, "largest_move_in_the_slab_but_for_H_ang": {"O": 0.41}, "shortest_distance_to_its_periodic_images_ang": 5.42}, "parts_of_the_energy_eV": {"straining_the_slab": 0.12, "straining_the_adsorbate": 0.02, "between_its_periodic_images_without_the_slab": 0.0, "joining_the_two_in_those_shapes": -1.0}, "rVV10's_term_within_the_whole_eV": -0.49, "bader_charges_e": {"net_on_the_adsorbate's_atoms": 0.1}, "dipole_of_the_free_adsorbate_debye": 1.97, "shift_of_the_vacuum_level_on_adsorption_eV": -0.56, "structure": {"about": "In Å, from the slab's nearest atom, with z along the outward normal.", "cell_ang": [[12.857, 0.0, 0.0], [-2.052, 12.692, 0.0], [0.0, 0.0, 32.0]], "adsorbate": ["Te -4.95 -2.12 1.05", "C -2.83 -2.40 4.01", "Si -2.72 -2.60 2.16", "C -1.42 -1.44 1.47", "C -2.30 -4.35 1.70", "H -3.02 -1.36 4.30", "H -3.62 -3.02 4.44", "H -1.88 -2.70 4.46", "H -0.44 -1.68 1.92", "H -1.64 -0.39 1.67", "H -1.33 -1.60 0.39", "H -2.24 -4.47 0.61", "H -3.05 -5.05 2.07", "H -1.33 -4.62 2.12", "C -6.29 -0.75 4.14", "Si -5.83 -0.18 2.42", "C -4.55 1.19 2.51", "C -7.33 0.42 1.50", "H -5.44 -1.11 4.70", "H -7.03 -1.55 4.09", "H -6.74 0.08 4.69", "H -3.61 0.86 2.95", "H -4.34 1.58 1.51", "H -4.93 2.02 3.11", "H -8.06 -0.38 1.36", "H -7.81 1.23 2.06", "H -7.07 0.80 0.51"], "nearest_atoms_of_the_slab": ["H 0.00 0.00 0.00", "H -3.54 -0.15 -0.03", "H -2.96 2.79 -0.20", "O -3.43 -4.17 -1.68", "O 0.78 -2.97 -0.61", "O -2.31 -1.78 -2.16", "O -7.12 -0.96 -1.68", "O -3.10 0.36 -0.73", "O -8.76 -2.61 -0.30", "H -5.61 3.43 -0.37", "O -3.36 3.66 -0.34", "O -6.53 3.44 -0.68", "O -5.96 1.36 -2.24", "O 0.67 0.66 -0.20", "O -5.04 -5.88 -0.33", "H 1.68 -2.80 -0.29", "O -0.92 -3.94 -2.38", "Si -6.77 2.76 -2.14", "H -4.71 -6.78 -0.21", "Si -3.16 -0.40 -2.18", "H -8.32 -3.44 -0.08", "Si -2.40 -3.34 -2.61", "Si -6.12 -0.19 -2.67", "Si -8.42 -1.94 -1.74", "Si -4.71 -5.16 -1.75", "O -8.33 2.42 -2.38", "Si 0.62 -3.57 -2.11", "O -4.65 -0.84 -2.61"]}}, "orbital_levels_from_the_vacuum_eV": {"about": "A thin slab's edges differ from a thick crystal's, and may be those of either face. An empty level within 1.2 eV of the vacuum is left out.", "r²SCAN+rVV10": {"clean_slab_over_the_whole_zone": {"highest_filled": -8.31, "lowest_empty": -1.59}, "free_adsorbate": {"highest_filled": -5.13}, "with_the_adsorbate_on_the_mesh": {"highest_filled": -5.42, "shares_of_those_on_the_adsorbate": [0.84]}}, "HSE06": {"clean_slab_over_the_whole_zone": {"highest_filled": -9.17, "lowest_empty": -1.4}, "free_adsorbate": {"highest_filled": -5.52}, "with_the_adsorbate_on_the_mesh": {"highest_filled": -5.8, "shares_of_those_on_the_adsorbate": [0.84]}}}, "runs_below": "They are those on the slab with its adsorbate, and any that ran out of memory. The references' had like inputs, and are left out with their warnings. The first steps were stopped after six on purpose, which the DFT code can call a failure.", "run_times": ["relaxations with a learned potential, and not DFT (139 atoms): 49 s on one shared H100.", "search for poses with the learned potential PET-MAD-S 1.6.0 and D3 (139 atoms): 1,806 s on 16 vCPUs (AMD EPYC).", "r²SCAN+rVV10 first steps from several poses in the DFT code, 3 runs (139 atoms): 444 to 1,260 s each on 8 vCPUs (AMD EPYC, Intel Xeon).", "r²SCAN+rVV10 relaxation, 4 runs (139 atoms): 150 to 234 s each on 8 vCPUs (AMD EPYC, Intel Xeon).", "run in the DFT code that needed more memory, 2 runs: 122 to 153 s each on 8 vCPUs (AMD EPYC).", "r²SCAN+rVV10 single point, 2 runs (139 atoms): 89 to 145 s each on 16 vCPUs (AMD EPYC).", "rev-vdW-DF2 and RPBE single points (139 atoms): 69 s on 8 vCPUs (AMD EPYC).", "HSE06 single point (139 atoms): 18 s on one H200.", "ωB97M-V single point (139 atoms): 26 s on one H200."]}